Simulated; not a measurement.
{"formula": "Pd3Zn2Al", "space_group": "P-3m1", "property": "orbital make-up of the electronic states", "method": {"name": "r²SCAN, with Löwdin's projections of the states", "program": "our DFT code", "known_error": "In our tests on 61 crystals, our DFT code and VASP agreed within 0.05 eV on a centre and 1 point on a share nine times in ten, but another choice of orbitals often changes a share by 10 to 60% of itself, and typically moves a centre by 0.1 eV, or by 0.3 for an early metal's d and 0.7 for a metal's p."}, "notes": ["Our DFT code projects the states on free atoms' orbitals, made orthogonal by Löwdin's method, and our own script averages over energy, so counts and shares are approximate.", "A shell's centre is the mean energy of the middle 80% of its filled states, over all its element's atoms, and its marks are the means around their 10% and 90% points. Its count includes its share of the bonds, so a formally empty shell has one too.", "In our tests against measurement (in arXiv:1505.05245 and arXiv:2007.11150), r²SCAN put the d states of Zn and Cd 1.6 to 3.2 eV too high.", "Energies are from the Fermi level, and states are counted down to −12 eV, or −17 for Zn 3d and Al 3p. A shell may have gaps between its marks, so its centre is a mean and needn't be a level. Weight in a distant band can pull a mark far out, and the centre too.", "Densities of states are of both spins, and are converged to about 5%, except beside narrow peaks and in dips. Those at the Fermi level are averaged over about 0.1 eV, so beside a steep edge they take in its tail.", "The rest of the states lies in shells that aren't named, such as most elements' outer s, or in no orbital, as between the atoms. Most metals' empty p shells aren't projected on, so their neighbours' counts and shares take in part of that weight."], "values": {"filled_shells": {"Pd 4d": {"electrons_per_atom": 9.5, "centre_eV": -3.62, "lower_mark_eV": -5.8, "upper_mark_eV": -2.2}, "Zn 3d": {"electrons_per_atom": 10.0, "centre_eV": -7.62, "lower_mark_eV": -7.9, "upper_mark_eV": -6.7}, "Al 3p": {"electrons_per_atom": 2.5, "centre_eV": -3.96, "lower_mark_eV": -7.4, "upper_mark_eV": -0.5}}, "states_at_the_fermi_level_per_eV_per_atom": 0.36, "mean_states_per_eV_per_atom_in_ranges_from_the_fermi_level": {"−1.5 to 0 eV": 0.27, "−0.3 to 0 eV": 0.38, "0 to 0.3 eV": 0.33, "0 to 1.5 eV": 0.29}, "shares_at_the_fermi_level_percent": {"Pd 4d": 35, "Al 3p": 25, "Zn 3d": 1, "the rest": 39}, "states_at_the_fermi_level_per_eV_per_atom_of_its_element": {"Pd 4d": 0.26, "Zn 3d": 0.009, "Al 3p": 0.54}}, "structure": {"cell": {"a": 4.293, "c": 5.266}, "sites": [["Pd", "1a", 0, 0, 0], ["Pd", "2d", "1/3", "2/3", 0.3412], ["Zn", "2d", "1/3", "2/3", 0.8397], ["Al", "1b", 0, 0, 0.5]], "relaxed_in": "r²SCAN", "starting_structure": "a calculated one from the Alexandria database"}, "ground_state": {"method": "r²SCAN", "program": "our DFT code", "energy_above_hull_meV_per_atom": 13, "magnetic_order": "none"}, "notes_on_the_results": {"notes": ["Within 1.5 eV of the Fermi level the density of states, per eV and atom and averaged over about 0.1 eV, is highest (0.53) at −0.50 eV. It stays above half of that from −0.62 to +1.08 eV. Within 1.5 eV of the Fermi level it is lowest (0.13) at −1.00 eV."]}, "run_times": {"this_property": ["Our DFT code, r²SCAN single point with density of states (6 atoms, 700 k-points, 4,212-point k-mesh for the density of states): 13 s on 16 vCPUs (AMD EPYC)."]}}